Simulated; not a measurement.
{"material": "P2₁3 PdGa(100) on P4₂/mnm TaO₂(100)", "family": "joints between two conductors", "design": {"substrate": "TaO2", "film": "PdGa", "fit": 1}, "method": "One abrupt interface between two stoichiometric slabs in vacuum, at 0 K, with the film strained to the substrate. Indices are on the axes of each space group's standard setting. Each crystal was relaxed beforehand in r²SCAN+rVV10 in VASP. The learned potential PET-MAD ranked its faces and endings, and with D3 chose the arrangement, and but for magnetic metals and some other magnets set the film's thinning and inner displacements and each slab's far face, which DFT holds as they are. r²SCAN+rVV10 in our DFT code (PAW, 480 eV, dipole correction) relaxed up to 6 Å on each side of the interface, and the same atoms of each slab alone, for up to three pairs of endings. The values are those of the pair with the highest work of separation less the cost of its two cuts, which is the potential's less what the bare slabs gain in DFT.", "check_against_measurements": {"summary": "The works were compared with published values for 30 pairs. The 6 pairs of solid elements, whose values rest on estimated surface energies, were 0.27 J/m² off (root mean square), but the 24 of a metal on a carbide, nitride or boride, mostly measured as liquid drops and then raised by 28% (the median by which the solid metals' calculated surface energies exceed their liquids' measured surface tensions), were 1.3 J/m² too high on average, and their differences hardly beat predicting none (1.15 against 1.26 J/m²). The work functions of 41 faces, nearly all of elements, were 0.31 eV off, and 0.11 eV too low on average. Works between other compounds, and the distance, are unchecked. About a fifth of the library was added after this comparison: most of its magnets, ordered alloys and semimetals, every crystal of over 24 atoms, and those with Pr, Nd or a noble gas.", "properties": {"work of separation": {"bar": "missed, with an error in a change of 1.18 J/m², against a bar of 0.45 and 1.44 for predicting no change", "least_change_taken_as_resolved": "1.45 J/m²"}, "contact potential": {"bar": "missed, with an error in a change of 0.41 eV, against a bar of 0.30 and 0.82 for predicting no change", "least_change_taken_as_resolved": "0.45 eV"}}}, "warnings": ["Nothing tests how far the two crystals would react in time, or whether this interface could be grown. Other faces, endings or oxygen contents can give very different values."], "substrate": {"formula": "TaO2", "space_group": "P4_2/mnm", "lattice_lengths_A": [4.948, 4.948, 2.853], "face": "(100)", "cells_in_the_ending": 1, "outer_planes_before_relaxing": "O, Ta at 1.1 Å, O at 2.1 Å, O at 2.5 Å", "on_the_relaxed_bare_face": "each element's outermost atom lies at a depth of 0.0 Å for O and 1.4 Å for Ta", "bare_work_function_eV": 4.42}, "film": {"formula": "PdGa", "space_group": "P2_13", "lattice_lengths_A": [4.889, 4.889, 4.889], "face": "(100)", "cells_in_the_ending": 1, "outer_planes_before_relaxing": "PdGa, PdGa at 1.0 Å, PdGa at 2.5 Å", "on_the_relaxed_bare_face": "each element's outermost atom lies at a depth of 0.0 Å for Ga and 0.0 Å for Pd", "note": "The lattice lengths are the unstrained crystal's, and the bare levels the strained film's.", "bare_work_function_eV": 4.54}, "fit": "3 cells of PdGa(100) on 5 of TaO₂(100), with [010] along [010], in 70.6 Å² and 135 atoms; the film is strained by +1.2% and −2.7% in the plane and +1.0% along its normal", "values": {"work_of_separation_J_per_m2": 0.85, "shortest_distance_across_A": 1.96, "contact_potential_eV": 0.12}, "standard_errors": {}, "definitions": {"work_of_separation_J_per_m2": "The energy to part the interface into two relaxed slabs, with the film still strained.", "shortest_distance_across_A": "The shortest distance between an atom of the substrate and one of the film.", "contact_potential_eV": "The film's work function less the substrate's, on the bare faces that join."}, "search": ["the learned potential PET-MAD, with D3's dispersion, relaxed 32 placings, and has a work of separation of 1.06 J/m² for this one", "TaO₂ ends, before relaxing and in one cell of its face, in O, Ta at 1.1 Å, O at 2.1 Å, O at 2.5 Å", "PdGa ends, before relaxing and in one cell of its face, in PdGa, PdGa at 1.0 Å, PdGa at 2.5 Å", "PdGa is chiral, and the search may have laid it in either hand"], "other_endings": [], "bonding": "shortest distance across 1.96 Å (Ga–O, the film's atom first); contacts within 1.17 times their covalent radii and 0.7 Å of both atoms' shortest: Ga–O 2.8 per nm² at 1.96–2.02 Å, Pd–O 1.4 per nm² at 2.36 Å, Pd–Ta 12.7 per nm² at 2.59–3.19 Å, Ga–Ta 4.2 per nm² at 2.77–3.25 Å", "structure": {"cell_A": [[0.0, 4.948, 0.0], [-14.267, 0.0, 0.0], [0.0, 0.0, 38.4]], "symbols": "O Ta O O Ta O O Ta O O Ta O O Ta O O Ta O O Ta O O Ta O O Ta O O Ta O O Ta O O Ta O O Ta O O Ta O O Ta O O Ta O O Ta O O Ta O O Ta O O Ta O O Ta O O Ta O O Ta O O Ta O O Ta O Pd Ga Ga Pd Pd Ga Ga Pd Pd Ga Ga Pd Pd Ga Ga Pd Pd Ga Ga Pd Pd Ga Ga Pd Pd Ga Ga Pd Pd Ga Ga Pd Pd Ga Ga Pd Pd Ga Ga Pd Pd Ga Ga Pd Pd Ga Ga Pd Pd Ga Ga Pd Pd Ga Ga Pd Pd Ga Ga Pd", "substrate_atoms": 75, "positions_from_the_learned_potential_A": [[-9.98, 0.39, 7.26], [-11.41, 4.9, 8.5], [-9.98, 3.62, 9.19], [-11.42, 1.28, 9.85], [-9.99, 2.45, 10.88], [-11.42, 3.62, 11.85], [-9.99, 1.1, 12.3], [-11.41, 0.0, 13.34], [-9.98, 3.8, 14.28], [-11.42, 1.4, 14.84], [-9.92, 2.46, 15.84], [-11.42, 3.45, 16.44], [-10.01, 1.17, 17.36], [-11.41, 0.41, 18.67], [-10.09, 3.96, 18.63], [-7.13, 0.39, 7.26], [-8.56, 4.9, 8.5], [-7.13, 3.62, 9.19], [-8.56, 1.28, 9.85], [-7.13, 2.45, 10.88], [-8.56, 3.62, 11.85], [-7.14, 1.1, 12.3], [-8.56, 0.0, 13.34], [-7.13, 3.8, 14.31], [-8.53, 1.42, 14.83], [-6.96, 2.49, 15.84], [-8.53, 3.55, 16.61], [-7.17, 1.09, 17.27], [-8.5, 0.0, 18.34], [-7.11, 3.72, 18.9], [-4.28, 0.39, 7.26], [-5.7, 4.9, 8.5], [-4.28, 3.62, 9.19], [-5.71, 1.28, 9.85], [-4.28, 2.45, 10.88], [-5.71, 3.62, 11.85], [-4.28, 1.1, 12.3], [-5.71, 0.0, 13.34], [-4.28, 3.8, 14.26], [-5.7, 1.37, 14.76], [-4.28, 2.53, 15.81], [-5.69, 3.73, 16.73], [-4.29, 1.18, 17.24], [-5.6, 0.07, 18.38], [-4.28, 3.64, 18.98], [-1.42, 0.39, 7.26], [-2.85, 4.9, 8.5], [-1.42, 3.62, 9.19], [-2.86, 1.28, 9.85], [-1.43, 2.45, 10.88], [-2.86, 3.62, 11.85], [-1.43, 1.1, 12.3], [-2.85, 0.0, 13.34], [-1.43, 3.8, 14.31], [-2.86, 1.36, 14.77], [-1.6, 2.5, 15.84], [-2.88, 3.74, 16.72], [-1.39, 1.1, 17.29], [-2.97, 0.06, 18.36], [-1.47, 3.73, 18.89], [-12.84, 0.39, 7.26], [-14.26, 4.9, 8.5], [-12.84, 3.62, 9.19], [-0.0, 1.28, 9.85], [-12.84, 2.45, 10.88], [-0.0, 3.62, 11.85], [-12.84, 1.1, 12.3], [0.0, 0.0, 13.34], [-12.85, 3.8, 14.28], [-0.03, 1.42, 14.83], [-12.92, 2.47, 15.84], [-0.04, 3.55, 16.62], [-12.82, 1.17, 17.37], [-0.07, 0.01, 18.36], [-12.73, 3.96, 18.64], [-1.89, 4.85, 31.08], [-4.25, 3.91, 31.14], [-1.97, 2.37, 30.48], [-4.33, 1.41, 30.22], [-5.29, 3.86, 28.72], [-2.89, 4.86, 28.73], [-5.27, 1.44, 27.85], [-2.92, 2.42, 27.78], [-1.97, 4.91, 26.36], [-4.4, 3.92, 26.29], [-2.04, 2.39, 25.37], [-4.35, 1.39, 25.32], [-5.31, 3.87, 23.89], [-2.91, 4.88, 23.8], [-5.24, 1.47, 22.89], [-2.91, 2.47, 22.79], [-1.94, 4.87, 21.44], [-4.33, 3.98, 21.16], [-1.8, 2.2, 20.22], [-4.29, 1.5, 20.44], [-11.4, 4.85, 31.08], [-13.76, 3.91, 31.14], [-11.48, 2.37, 30.48], [-13.84, 1.41, 30.22], [-0.54, 3.86, 28.72], [-12.4, 4.86, 28.73], [-0.51, 1.44, 27.85], [-12.44, 2.42, 27.78], [-11.48, 4.91, 26.36], [-13.91, 3.92, 26.29], [-11.51, 2.38, 25.43], [-13.88, 1.4, 25.37], [-0.58, 3.88, 23.91], [-12.43, 4.83, 23.9], [-0.54, 1.43, 22.97], [-12.44, 2.38, 22.98], [-11.45, 4.81, 21.54], [-13.88, 3.8, 21.39], [-11.43, 2.42, 20.56], [-13.73, 1.3, 20.58], [-6.65, 4.85, 31.08], [-9.0, 3.91, 31.14], [-6.73, 2.37, 30.48], [-9.09, 1.41, 30.22], [-10.05, 3.86, 28.72], [-7.64, 4.86, 28.73], [-10.03, 1.44, 27.85], [-7.68, 2.42, 27.78], [-6.73, 4.91, 26.36], [-9.15, 3.92, 26.29], [-6.75, 2.39, 25.38], [-9.08, 1.39, 25.36], [-10.06, 3.86, 23.93], [-7.65, 4.84, 23.82], [-10.02, 1.41, 23.0], [-7.65, 2.4, 22.87], [-6.64, 4.86, 21.45], [-9.13, 3.82, 21.37], [-6.8, 2.2, 20.22], [-9.1, 1.3, 20.56]], "relaxed_positions_A": [[-9.98, 0.39, 7.26], [-11.41, 4.9, 8.5], [-9.98, 3.62, 9.19], [-11.42, 1.28, 9.85], [-9.99, 2.45, 10.88], [-11.42, 3.62, 11.85], [-9.99, 1.1, 12.3], [-11.41, 0.0, 13.34], [-9.98, 3.81, 14.29], [-11.43, 1.4, 14.82], [-9.94, 2.45, 15.82], [-11.42, 3.43, 16.48], [-10.01, 1.16, 17.33], [-11.44, 0.44, 18.7], [-10.1, 3.96, 18.64], [-7.13, 0.39, 7.26], [-8.56, 4.9, 8.5], [-7.13, 3.62, 9.19], [-8.56, 1.28, 9.85], [-7.13, 2.45, 10.88], [-8.56, 3.62, 11.85], [-7.14, 1.1, 12.3], [-8.56, 0.0, 13.34], [-7.13, 3.83, 14.34], [-8.52, 1.41, 14.84], [-6.96, 2.49, 15.86], [-8.53, 3.5, 16.6], [-7.12, 1.09, 17.34], [-8.55, 0.02, 18.37], [-7.12, 3.75, 18.89], [-4.28, 0.39, 7.26], [-5.7, 4.9, 8.5], [-4.28, 3.62, 9.19], [-5.71, 1.28, 9.85], [-4.28, 2.45, 10.88], [-5.71, 3.62, 11.85], [-4.28, 1.1, 12.3], [-5.71, 0.0, 13.34], [-4.29, 3.85, 14.31], [-5.71, 1.38, 14.77], [-4.25, 2.49, 15.82], [-5.67, 3.68, 16.75], [-4.31, 1.13, 17.23], [-5.54, 0.04, 18.4], [-4.28, 3.6, 19.06], [-1.42, 0.39, 7.26], [-2.85, 4.9, 8.5], [-1.42, 3.62, 9.19], [-2.86, 1.28, 9.85], [-1.43, 2.45, 10.88], [-2.86, 3.62, 11.85], [-1.43, 1.1, 12.3], [-2.85, 0.0, 13.34], [-1.42, 3.83, 14.33], [-2.85, 1.37, 14.76], [-1.61, 2.51, 15.84], [-2.9, 3.73, 16.74], [-1.4, 1.12, 17.3], [-2.91, 0.07, 18.4], [-1.48, 3.6, 18.85], [-12.84, 0.39, 7.26], [-14.26, 4.9, 8.5], [-12.84, 3.62, 9.19], [-0.0, 1.28, 9.85], [-12.84, 2.45, 10.88], [-0.0, 3.62, 11.85], [-12.84, 1.1, 12.3], [0.0, 0.0, 13.34], [-12.85, 3.82, 14.3], [-0.03, 1.42, 14.83], [-12.92, 2.47, 15.85], [-0.03, 3.56, 16.63], [-12.85, 1.16, 17.35], [-0.11, 0.01, 18.38], [-12.74, 3.98, 18.71], [-1.88, 4.95, 31.11], [-4.23, 4.01, 31.16], [-1.96, 2.47, 30.51], [-4.32, 1.51, 30.25], [-5.28, 3.96, 28.74], [-2.87, 4.96, 28.76], [-5.26, 1.54, 27.88], [-2.91, 2.52, 27.8], [-1.96, 5.01, 26.38], [-4.38, 4.02, 26.31], [-2.03, 2.48, 25.38], [-4.33, 1.47, 25.33], [-5.31, 3.97, 23.9], [-2.89, 4.99, 23.8], [-5.25, 1.57, 22.94], [-2.94, 2.62, 22.73], [-1.92, 5.05, 21.37], [-4.31, 4.17, 21.21], [-1.74, 2.41, 20.38], [-4.3, 1.61, 20.31], [-11.39, 4.95, 31.11], [-13.75, 4.01, 31.16], [-11.47, 2.47, 30.51], [-13.83, 1.51, 30.25], [-0.52, 3.96, 28.74], [-12.39, 4.96, 28.76], [-0.5, 1.54, 27.88], [-12.42, 2.52, 27.8], [-11.47, 5.01, 26.38], [-13.89, 4.02, 26.31], [-11.5, 2.47, 25.44], [-13.85, 1.48, 25.39], [-0.59, 3.94, 23.93], [-12.42, 4.91, 23.92], [-0.55, 1.5, 23.04], [-12.46, 2.48, 22.98], [-11.44, 4.91, 21.56], [-13.87, 3.88, 21.4], [-11.44, 2.49, 20.56], [-13.71, 1.32, 20.56], [-6.64, 4.95, 31.11], [-8.99, 4.01, 31.16], [-6.71, 2.47, 30.51], [-9.07, 1.51, 30.25], [-10.04, 3.96, 28.74], [-7.63, 4.96, 28.76], [-10.01, 1.54, 27.88], [-7.67, 2.52, 27.8], [-6.71, 5.01, 26.38], [-9.14, 4.02, 26.31], [-6.74, 2.49, 25.4], [-9.06, 1.47, 25.39], [-10.05, 3.92, 23.96], [-7.64, 4.97, 23.81], [-10.04, 1.49, 23.06], [-7.67, 2.53, 22.87], [-6.62, 5.06, 21.4], [-9.17, 3.88, 21.37], [-6.85, 2.43, 20.39], [-9.12, 1.31, 20.54]], "largest_force_eV_per_A": 0.05}, "run_times": ["structure search with the learned potential PET-MAD and D3 (135 atoms): 317 s on 16 vCPUs (AMD EPYC).", "r²SCAN+rVV10 relaxation of a slab in our DFT code, 3 runs (60 to 135 atoms): 184 to 1,170 s each on 16 vCPUs (Intel Xeon).", "r²SCAN+rVV10 single point of a slab in our DFT code, 3 runs (60 to 135 atoms): 91 to 285 s each on 16 vCPUs (Intel Xeon)."]}